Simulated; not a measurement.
{"formula": "Cd2TeO5", "space_group": "C2/c", "property": "spin–orbit splittings at the band edges", "method": {"name": "r²SCAN with spin–orbit coupling", "program": "dft", "known_error": "In our tests on 11 semiconductors with no atom heavier than tellurium, r²SCAN's split-off energies were typically 5% under the measured ones (in Carrier and Wei, arXiv:cond-mat/0403409), while its gaps are usually too narrow, and its spin splittings have had only one test against measurement (Sakano et al., arXiv:1205.3005)."}, "notes": ["The bands, and so the gap, were made self-consistent with spin–orbit coupling, with no atom moved.", "The crystal has an inversion, which with time reversal keeps every level twofold, so no band's spins are split.", "The remaining notes are on the crystal's structure and ground state.", "The gap of an oxide of Zn, Cd, In or tetravalent Sn in r²SCAN is often half the real one."], "values": {"r²SCAN_gap_without_the_coupling_eV": 1.2, "r²SCAN_gap_with_the_coupling_eV": 1.21, "valence_top_at": "Γ", "conduction_bottom_at": "Γ", "valence_spin_splitting_meV": 0, "valence_spin_splitting_coefficient_α_eV_Å": 0, "conduction_spin_splitting_meV": 0, "conduction_spin_splitting_coefficient_α_eV_Å": 0}, "structure": {"cell": {"a": 11.068, "b": 5.331, "c": 7.458, "beta": 110.57}, "sites": [["Cd", "8f", 0.1626, 0.4754, 0.3166], ["Te", "4a", 0, 0, 0], ["O", "4e", 0, 0.1301, 0.25], ["O", "8f", 0.113, 0.2702, 0.0128], ["O", "8f", 0.1486, 0.2108, 0.6098]], "relaxed_in": "r²SCAN", "starting_structure": "a calculated one from the Alexandria database"}, "ground_state": {"method": "r²SCAN", "program": "dft", "energy_above_hull_meV_per_atom": 13, "magnetic_order": "none"}, "notes_on_the_results": {"notes": ["Without the coupling, neither edge is a threefold level that lies clear of the other bands, so no split-off energy is given."]}, "run_times": {"this_property": ["r²SCAN+SOC single point with band energies (16 atoms, 48 k-points, with a search for the band edges over many further k-points): 10 s on 16 vCPUs (AMD EPYC)."]}}